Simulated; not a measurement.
{"formula": "Tl2GeIBrCl2", "space_group": "I4mm", "property": "effective masses", "method": {"name": "r²SCAN+rVV10 without spin–orbit coupling or phonons, as the bare bands' conductivity masses, averaged over each edge's carriers at 300 K", "program": "The DFT code and BoltzTraP2 26.3.1", "known_error": "In our tests against HSE06 with spin–orbit coupling, r²SCAN's mean masses were 8% off for the electrons of 12 semiconductors and 13% off for the holes of nine, which were mostly too light."}, "notes": ["A carrier's mass is the harmonic mean over directions.", "The distance to the next band is the least at one k-point, among the states within 0.1 eV of the edge.", "Spin–orbit coupling on its heavy atoms can change the masses markedly.", "Coordinates of k are in the reciprocal axes of the conventional cell.", "The remaining notes are on the crystal's structure and ground state.", "Without spin–orbit coupling, the gap in r²SCAN+rVV10 of a halide of Tl or Pb is typically about 10% too narrow."], "values": {"electron_mass_mₑ": 0.32, "electron_masses_by_direction_mₑ": {"in the ab plane": 0.21, "along c": 7.7}, "electron_density_of_states_mass_mₑ": 0.94, "effective_density_of_conduction_states_at_300_K_per_cm3": 2.3e+19, "conduction_bottom_at": "zone-boundary point k = (0.5, 0.5, 0)", "distance_to_the_next_conduction_band_eV": 0.0, "hole_mass_mₑ": 0.19, "hole_masses_by_direction_mₑ": {"in the ab plane": 0.13, "along c": 3.3}, "hole_density_of_states_mass_mₑ": 0.47, "effective_density_of_valence_states_at_300_K_per_cm3": 8.1e+18, "valence_top_at": "zone-boundary point k = (0.5, 0.5, 0)", "distance_to_the_next_valence_band_eV": 2.09}, "structure": {"cell": {"a": 5.133, "c": 17.015}, "sites": [["Tl", "2a", 0, 0, 0], ["Tl", "2a", 0, 0, 0.2701], ["Ge", "2a", 0, 0, 0.6232], ["I", "2a", 0, 0, 0.804], ["Br", "2a", 0, 0, 0.4641], ["Cl", "4b", 0, 0.5, 0.1274]], "relaxed_in": "r²SCAN+rVV10", "starting_structure": "a calculated one from the Open Quantum Materials Database"}, "ground_state": {"method": "r²SCAN+rVV10", "program": "dft", "energy_above_hull_meV_per_atom": 30, "magnetic_order": "none"}, "run_times": {"this_property": ["r²SCAN+rVV10 single point with band energies (7 atoms, 75 k-points, bands at 30 k-points): 24 s on 4 vCPUs (Intel Xeon).", "r²SCAN+rVV10 single point with band energies, 5 runs (7 atoms, 75 k-points): from 14 s (bands at 110 k-points) to 21 s (bands at 320 k-points) on 16 vCPUs (Intel Xeon), summing to 82 s.", "BoltzTraP2, band interpolation and Boltzmann transport (7 atoms, 3 bands, 567 irreducible k-points): 10 s on 4 vCPUs (AMD EPYC).", "Together these used 24 vCPU-minutes."]}}